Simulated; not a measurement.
{"formula": "Fe5Co2", "space_group": "C2/m", "property": "plasma frequency and Fermi velocity", "method": {"name": "r²SCAN", "program": "The DFT code and BoltzTraP2 26.3.1", "known_error": "In our tests on 28 metals, its plasma frequencies missed the measured ones by 13% in the median and were mostly too high, most of all in the magnets Fe and FeSn, at 1.7 and 2.6 times the measured."}, "notes": ["BoltzTraP2 interpolated the bands from 5237 irreducible k-points. The sums over the Fermi surface are at 300 K, without spin–orbit coupling. The plasma frequency is Drude's, unscreened. All electrons are taken to have one mean free path λ, which isn't calculated. Correlations that make electrons heavier are left out.", "These are the figures of the magnetic order that is given, and can change much with that order.", "The remaining notes are on the crystal's structure and ground state.", "r²SCAN puts the magnetic metals Cr, Fe and Co too low in energy beside many of their compounds, so one that has been made can seem unstable, most of all where that element is among its competing phases.", "r²SCAN can give a metal moments that are too large, or that the real one lacks, and can choose the wrong order."], "structure": {"cell": {"a": 8.995, "b": 2.836, "c": 6.362, "beta": 98.18}, "sites": [["Fe", "2a", 0, 0, 0], ["Fe", "4i", 0.143, 0, 0.4232], ["Fe", "4i", 0.425, 0, 0.2849], ["Co", "4i", 0.2862, 0, 0.8594]], "relaxed_in": "r²SCAN", "starting_structure": "a calculated one from the Alexandria database"}, "values": {"plasma_frequency_eV": 6.22, "rms_fermi_velocity_1e5_m_per_s": 6.7, "resistivity_times_mean_free_path_1e-16_ohm_m2": 10.7, "lowest_plasma_frequency_eV": 6.1, "highest_plasma_frequency_eV": 6.33, "resistivity_times_mean_free_path_along_best_axis_1e-16_ohm_m2": 10.4, "resistivity_times_mean_free_path_along_worst_axis_1e-16_ohm_m2": 11.2, "spin_polarisation_of_current_percent": 70}, "ground_state": {"method": "r²SCAN", "program": "dft", "energy_above_hull_meV_per_atom": 29, "magnetic_order": "ferromagnetic"}, "notes_on_the_results": {"notes": ["The plasma frequency is 6.33 eV at 19° from a, 6.23 at 19° from the normal to the ab plane and 6.10 along b, with a root mean square of 6.22.", "The resistivity times λ is 10.4 × 10⁻¹⁶ Ω m² at 16° from a, 10.5 along b and 11.2 at 16° from the normal to the ab plane, with a harmonic mean of 10.7.", "The mean plasma frequency is 5.73 eV for the majority spin and 2.41 eV for the minority spin, which add in squares. In these sums the two spins have 0.13 and 0.25 states per eV and atom, with root-mean-square velocities of 10.6 and 3.20 × 10⁵ m/s. With one relaxation time, the current's spin polarisation is 70%, in favour of the majority spin.", "The remaining notes are on the crystal's structure and ground state.", "The crystal lies 29 meV per atom above another structure of this formula, one from Alexandria in space group R-3m."]}, "run_times": {"this_property": ["r²SCAN single point with band energies, 21 runs (7 atoms, 1,152 k-points, spin-polarised): from 20 s (bands at 476 k-points) to 29 s (bands at 320 k-points) on 16 vCPUs, summing to 8.4 min.", "BoltzTraP2, band interpolation and Boltzmann transport, 3 runs (7 atoms, 13 bands): from 22 s (264 irreducible k-points) to 38 s (1,815 irreducible k-points) on 4 vCPUs (AMD EPYC), summing to 88 s.", "BoltzTraP2, band interpolation and Boltzmann transport (7 atoms, 13 bands, 5,237 irreducible k-points): 74 s on 32 vCPUs (AMD EPYC).", "Together these used 3.0 vCPU-hours."]}}